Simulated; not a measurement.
{"formula": "Ta2FeB2", "space_group": "Cmmm", "property": "plasma frequency and Fermi velocity", "method": {"name": "r²SCAN", "program": "The DFT code and BoltzTraP2 26.3.1", "known_error": "In our tests on 28 metals, its plasma frequencies missed the measured ones by 13% in the median and were mostly too high, most of all in the magnets Fe and FeSn, at 1.7 and 2.6 times the measured."}, "notes": ["BoltzTraP2 interpolated the bands from 3602 irreducible k-points. The sums over the Fermi surface are at 300 K, without spin–orbit coupling, averaged over magnetic domains. The plasma frequency is Drude's, unscreened. All electrons are taken to have one mean free path λ, which isn't calculated. Correlations that make electrons heavier are left out.", "These are the figures of the magnetic order that is given, and can change much with that order.", "The remaining notes are on the crystal's structure and ground state.", "r²SCAN puts the magnetic metals Cr, Fe and Co too low in energy beside many of their compounds, so one that has been made can seem unstable, most of all where that element is among its competing phases.", "r²SCAN can give a metal moments that are too large, or that the real one lacks, and can choose the wrong order."], "caution": "The crystal's structure or ground state is in some doubt; see the notes after the results.", "structure": {"cell": {"a": 3.072, "b": 11.373, "c": 3.242}, "sites": [["Ta", "4i", 0, 0.135, 0], ["Fe", "2c", 0.5, 0, 0.5], ["B", "4j", 0, 0.2921, 0.5]], "relaxed_in": "r²SCAN", "starting_structure": "a calculated one from the Open Quantum Materials Database"}, "values": {"plasma_frequency_eV": 2.34, "rms_fermi_velocity_1e5_m_per_s": 3.41, "resistivity_times_mean_free_path_1e-16_ohm_m2": 33.4, "lowest_plasma_frequency_eV": 2.11, "highest_plasma_frequency_eV": 2.71, "resistivity_times_mean_free_path_along_best_axis_1e-16_ohm_m2": 25.7, "resistivity_times_mean_free_path_along_worst_axis_1e-16_ohm_m2": 40.4}, "ground_state": {"method": "r²SCAN", "program": "dft", "energy_above_hull_meV_per_atom": 43, "magnetic_order": "antiferromagnetic", "kind_of_order_is_decided_in_this_method": false}, "notes_on_the_results": {"notes": ["The plasma frequency is 2.71 eV along c, 2.16 along b and 2.11 along a, with a root mean square of 2.34. On their own k-mesh, these sums have 0.20 states per eV and atom at the Fermi level.", "The resistivity times λ is 25.7 × 10⁻¹⁶ Ω m² along c, 38.2 along b and 40.4 along a, with a harmonic mean of 33.4.", "The remaining notes are on the crystal's structure and ground state.", "The crystal lies 43 meV per atom above another structure of this formula, in space group P4/mbm.", "The magnetic order is undecided, since the lowest states are too close to rank with confidence."]}, "run_times": {"this_property": ["r²SCAN single point with band energies, 11 runs (10 atoms, 864 k-points, spin-polarised): from 19 s (bands at 320 k-points) to 67 s (bands at 901 k-points) on 16 vCPUs, summing to 6.8 min.", "BoltzTraP2, band interpolation and Boltzmann transport, 3 runs (10 atoms, 10 bands): from 4 s (186 irreducible k-points) to 8 s (1,296 irreducible k-points) on 4 vCPUs (AMD EPYC), summing to 17 s.", "BoltzTraP2, band interpolation and Boltzmann transport (10 atoms, 10 bands, 3,602 irreducible k-points): 26 s on 32 vCPUs (AMD EPYC).", "Together these used 2.1 vCPU-hours."]}}